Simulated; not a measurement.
{"formula": "CuMgBr4", "space_group": "C2/m", "property": "band gap", "method": {"name": "HSE06, without phonons or spin–orbit coupling", "program": "dft", "known_error": "In our tests on 44 magnetic insulators of 3d metals, HSE06 missed the measured gap, mostly an edge of absorption, by 0.7 eV on average, and was usually too wide."}, "notes": ["Whether the gap is direct is judged in the zone of the magnetic cell, which is twice as large as the crystal's primitive cell and folds its bands.", "The remaining notes are on the crystal's structure and ground state.", "r²SCAN+rVV10 can choose the wrong magnetic order, or give one to a crystal that really has none."], "caution": "The crystal's structure or ground state is in some doubt; see the notes after the results.", "structure": {"cell": {"a": 13.668, "b": 3.844, "c": 6.359, "beta": 115.49}, "sites": [["Cu", "2a", 0, 0, 0], ["Mg", "2d", 0, 0.5, 0.5], ["Br", "4i", 0.1168, 0, 0.7984], ["Br", "4i", 0.3777, 0, 0.7157]], "relaxed_in": "r²SCAN+rVV10", "starting_structure": "a calculated one from the Alexandria database"}, "values": {"band_gap_eV": 1.47, "gap_type": "indirect", "least_direct_gap_eV": 1.63, "sizes_of_the_largest_moments_within_atomic_spheres_μB": {"Cu": 0.61}}, "ground_state": {"method": "r²SCAN+rVV10", "program": "dft", "energy_above_hull_meV_per_atom": 40, "band_gap_eV": 0.09, "magnetic_order": "antiferromagnetic", "kind_of_order_is_decided_in_this_method": false}, "notes_on_the_results": {"notes": ["The remaining notes are on the crystal's structure and ground state.", "The magnetic order is undecided, since the lowest states are too close to rank with confidence."]}, "run_times": {"this_property": ["HSE06 single point with band energies, 2 runs (12 atoms, 36 k-points, spin-polarised): 36 s (bands at 7 k-points) and 46 s (bands at 5 k-points) on 16 vCPUs (Intel Xeon)."]}}